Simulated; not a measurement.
{"formula": "Na2BeSnCl6", "space_group": "R3", "property": "effective masses", "method": {"name": "r²SCAN+rVV10 without spin–orbit coupling or phonons, as the bare bands' conductivity masses, averaged over each edge's carriers at 300 K", "program": "The DFT code and BoltzTraP2 26.3.1", "known_error": "We have no test on bands as narrow as its holes', whose masses depend strongly on the functional, and whose real carriers often hop as small polarons, while in our tests the electrons' masses of 12 semiconductors were 8% off HSE06's."}, "notes": ["A carrier's mass is the harmonic mean over directions.", "The distance to the next band is the least at one k-point, among the states within 0.1 eV of the edge.", "Spin–orbit coupling on its heavy atoms can change the masses markedly.", "Coordinates of k are in the reciprocal axes of the conventional cell.", "The remaining notes are on the crystal's structure and ground state.", "The gap of a halide in r²SCAN+rVV10 is typically 25 to 35% too narrow, by our tests."], "caution": "Some of these results are doubtful; see the notes after them.", "structure": {"cell": {"a": 6.632, "c": 19.976}, "sites": [["Na", "3a", 0, 0, 0], ["Na", "3a", 0, 0, 0.4955], ["Be", "3a", 0, 0, 0.2539], ["Sn", "3a", 0, 0, 0.8095], ["Cl", "9b", 0.0085, 0.6757, 0.4114], ["Cl", "9b", 0.0353, 0.3075, 0.254]], "relaxed_in": "r²SCAN+rVV10", "starting_structure": "a calculated one from the Alexandria database"}, "values": {"electron_mass_mₑ": 1.8, "electron_masses_by_direction_mₑ": {"in the ab plane": 2.1, "along c": 1.4}, "electron_density_of_states_mass_mₑ": 4.5, "effective_density_of_conduction_states_at_300_K_per_cm3": 2.4e+20, "conduction_bottom_at": "zone-boundary point k = (0.5, 0, 0.5)", "distance_to_the_next_conduction_band_eV": 0.16, "hole_mass_mₑ": 6.9, "hole_masses_by_direction_mₑ": {"in the ab plane": 12, "along c": 3.7}, "hole_density_of_states_mass_mₑ": 14, "effective_density_of_valence_states_at_300_K_per_cm3": 1.3e+21, "valence_top_at": "near k = (0.02, 0.29, 1.41)", "distance_to_the_next_valence_band_eV": 1.24}, "ground_state": {"method": "r²SCAN+rVV10", "program": "dft", "energy_above_hull_meV_per_atom": 71, "magnetic_order": "none"}, "notes_on_the_results": {"notes": ["HSE06 puts the conduction bottom at zone-boundary point k = (0, 0, 1.5), so the electrons' masses may differ from these."]}, "run_times": {"this_property": ["r²SCAN+rVV10 single point with band energies, 2 runs (10 atoms, 50 k-points): 10 s (bands at 1 k-point) and 18 s (bands at 43 k-points) on 4 vCPUs (Intel Xeon).", "r²SCAN+rVV10 single point with band energies, 4 runs (10 atoms, 50 k-points): from 11 s (bands at 285 k-points) to 27 s (bands at 320 k-points) on 16 vCPUs (Intel Xeon), summing to 75 s.", "BoltzTraP2, band interpolation and Boltzmann transport (10 atoms, 4 bands, 547 irreducible k-points): 5 s on 4 vCPUs (AMD EPYC).", "Together these used 22 vCPU-minutes."]}}